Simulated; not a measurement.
{"formula": "NaH3", "space_group": "C2/m", "property": "electric field gradients and quadrupole couplings", "method": {"name": "r²SCAN+rVV10", "program": "dft", "known_error": "In our tests on 74 crystals, 83 quadrupole couplings of various elements lay typically 10% from the measured ones, and within 25% four times in five, though small ones can be far off."}, "notes": ["The gradients are for atoms at rest. Vzz is the tensor's principal value of largest size. A coupling is the size of eQVzz/h, for the isotope's tabulated quadrupole moment Q (Stone, IAEA, INDC(NDS)-0833, 2021). A site's number counts its element's sites in the structure's order.", "Our tests had no ²H.", "The remaining notes are on the crystal's structure and ground state.", "The gap in r²SCAN+rVV10 is typically 20 to 30% too narrow, by our tests."], "values": {"sites": {"Na": {"Vzz_1e21_V_per_m2": 2.54, "asymmetry": 0.03, "Vzz_axis": "at 90° to the line to its nearest atom, an H", "isotope": "23Na", "quadrupole_coupling_size_MHz": 6.38, "highest_NQR_line_MHz": 3.19}, "H1": {"Vzz_1e21_V_per_m2": -0.22, "asymmetry": 0.06, "isotope": "2H", "quadrupole_coupling_size_MHz": 0.015, "highest_NQR_line_MHz": 0.012}, "H2": {"Vzz_1e21_V_per_m2": 3.06, "asymmetry": 0.04, "isotope": "2H", "quadrupole_coupling_size_MHz": 0.211, "highest_NQR_line_MHz": 0.16}}}, "structure": {"cell": {"a": 4.526, "b": 4.547, "c": 5.31, "beta": 103.24}, "sites": [["Na", "2a", 0, 0, 0], ["H", "2b", 0, 0.5, 0], ["H", "4i", 0.0825, 0, 0.5335]], "relaxed_in": "r²SCAN+rVV10", "starting_structure": "a calculated one from the Alexandria database"}, "ground_state": {"method": "r²SCAN+rVV10", "program": "dft", "energy_above_hull_meV_per_atom": 68, "magnetic_order": "none"}, "notes_on_the_results": {"notes": ["The remaining notes are on the crystal's structure and ground state.", "The crystal's relaxation began in space group P2_1/m with 8 atoms in the primitive cell, and ended within 0.03 Å of the higher symmetry of space group C2/m."]}, "run_times": {"this_property": ["r²SCAN+rVV10 single point with electric field gradients (4 atoms, 720 k-points): 6 s on 4 vCPUs (Intel Xeon)."]}}